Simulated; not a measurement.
{"formula": "ScRuZn", "space_group": "I4mm", "property": "electric field gradients and quadrupole couplings", "method": {"name": "r²SCAN", "program": "dft", "known_error": "In our tests on 74 crystals, 83 quadrupole couplings of various elements lay typically 10% from the measured ones, and within 25% four times in five, though small ones can be far off."}, "notes": ["The gradients are for atoms at rest. Vzz is the tensor's principal value of largest size. A coupling is the size of eQVzz/h, for the isotope's tabulated quadrupole moment Q (Stone, IAEA, INDC(NDS)-0833, 2021)."], "caution": "Some of these results are doubtful; see the notes after them.", "values": {"sites": {"Sc": {"Vzz_1e21_V_per_m2": 0.37, "asymmetry": 0.0, "Vzz_axis": "along c (along its bonds to Ru and Zn)", "isotope": "45Sc", "quadrupole_coupling_size_MHz": 1.98, "highest_NQR_line_MHz": 0.424}, "Ru": {"Vzz_1e21_V_per_m2": 2.38, "asymmetry": 0.0, "isotope": "101Ru", "quadrupole_coupling_size_MHz": 26.5, "highest_NQR_line_MHz": 7.95}, "Zn": {"Vzz_1e21_V_per_m2": 0.47, "asymmetry": 0.0, "isotope": "67Zn", "quadrupole_coupling_size_MHz": 1.38, "highest_NQR_line_MHz": 0.413}}}, "structure": {"cell": {"a": 3.277, "c": 8.855}, "sites": [["Sc", "2a", 0, 0, 0], ["Ru", "2a", 0, 0, 0.3343], ["Zn", "2a", 0, 0, 0.6905]], "relaxed_in": "r²SCAN", "starting_structure": "a calculated one from the Alexandria database"}, "ground_state": {"method": "r²SCAN", "program": "dft", "energy_above_hull_meV_per_atom": 65, "magnetic_order": "none"}, "notes_on_the_results": {"notes": ["At Ru and Zn, a coarser mesh of k-points may change the gradient by up to a quarter, or by 0.04 × 10²¹ V/m² where it is small."]}, "run_times": {"this_property": ["r²SCAN single point with electric field gradients (3 atoms, 21,952 k-points): 35 s on 16 vCPUs (Intel Xeon).", "r²SCAN single point with electric field gradients (3 atoms, 9,000 k-points): 50 s on 4 vCPUs (Intel Xeon).", "Together these used 13 vCPU-minutes."]}}